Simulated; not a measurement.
{"formula": "CaPdSi", "space_group": "P2_1/c", "property": "surface energy and work function", "of": {"face": "(1 0 0)", "termination": "CaSi, with Pd at 0.92 Å beneath it as cut"}, "method": {"name": "r²SCAN on a slab", "program": "dft", "known_error": "In our r²SCAN tests, work functions were 0.2 eV too low on average and up to 0.7 (37 faces of 16 crystals), and five elements' mean surface energies within 21% of measurement; compounds' are untested."}, "notes": ["The surface stress is rough: in our test on one face of a metal, it went from 0.8 to 1.9 N/m with the mesh and the thickness.", "The cut breaks 17.9 Ca–Si (3.12 to 3.15 Å) and 9.0 Ca–Pd (3.11 Å) bonds per nm², for the two new faces together.", "The slab is bare and stoichiometric. A learned potential (PET-OMat) chose its cut and starting positions, from which r²SCAN relaxed it. A reconstruction may have been missed, and no other thickness was tried."], "caution": "The crystal's structure or ground state is in some doubt; see the notes after the results.", "structure": {"cell": {"a": 5.883, "b": 5.752, "c": 7.767, "beta": 116.54}, "sites": [["Ca", "4e", 0.2038, 0.1284, 0.3845], ["Pd", "4e", 0.3862, 0.6121, 0.3119], ["Si", "4e", 0.2184, 0.6191, 0.5464]], "relaxed_in": "r²SCAN", "starting_structure": "a calculated one from the Materials Project", "slab": {"atoms": 24, "thickness_A": 10.5, "surface_cell": {"a": 5.75, "b": 7.77, "gamma": 90.0}}}, "values": {"surface_energy_J_per_m2": 0.81, "work_function_eV": 2.8, "tensile_surface_stress_averaged_over_directions_N_per_m": 0.7, "outer_atoms_move_out_from_slab_middle_A": {"Si": -0.21, "Ca": 0.1}}, "ground_state": {"method": "r²SCAN", "program": "dft", "energy_above_hull_meV_per_atom": 7, "magnetic_order": "none"}, "notes_on_the_results": {"notes": ["The remaining notes are on the crystal's structure and ground state.", "Learned potentials relaxed some other structures of this formula and put them higher, and DFT didn't calculate them, so one may still be lower."]}, "run_times": {"this_property": ["The learned potential PET-OMat, first guess at the structure, which DFT may not use (12 atoms): 10 s on 4 vCPUs (AMD EPYC).", "The learned potential PET-OMat, screening and relaxations of candidate slabs, 3 runs (at most 112 atoms): from 44 s (1 face) to 3.8 min (16 faces) on 16 vCPUs (AMD EPYC), summing to 5.3 min.", "r²SCAN relaxation in a fixed cell, 5 runs (24 atoms, cell with vacuum, 5 steps): from 28 s to 51 s (both of those: 35 k-points) on 16 vCPUs (AMD EPYC), summing to 3.1 min.", "r²SCAN single point, 8 runs: from 24 s (12 atoms, 910 k-points) to 69 s (24 atoms, 80 k-points, cell with vacuum) on 16 vCPUs (AMD EPYC), summing to 5.4 min.", "Together these used 3.7 vCPU-hours.", "These runs were for 5 cuts of its faces together."]}}